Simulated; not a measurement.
{"formula": "HfZrNi4Al2", "space_group": "P-6m2", "property": "Bader charges", "method": {"name": "r²SCAN, with Bader's analysis of the density", "program": "our DFT code", "known_error": "In our tests on over 100 crystals, our DFT code's and VASP's mean charges of an element differed by 0.01 e in the median, and by about 0.3 e at most, in perchlorates, where our DFT code's match a calculation with all the electrons."}, "notes": ["A Bader charge is not an oxidation state: in a salt it's usually smaller, and in an alloy it also counts how the atoms share the space.", "Our own script averages the atoms' charges, and gives any maximum of the density on a bond between two like atoms of a non-metal or metalloid to those atoms.", "Electrons between the atoms, as in an electride, count as an atom's unless the density has a maximum there.", "The values leave out spin–orbit coupling."], "structure": {"cell": {"a": 4.057, "c": 8.046}, "sites": [["Hf", "1a", 0, 0, 0], ["Zr", "1d", "1/3", "2/3", 0.5], ["Ni", "2g", 0, 0, 0.332], ["Ni", "2h", "1/3", "2/3", 0.1645], ["Al", "2i", "2/3", "1/3", 0.2478]], "relaxed_in": "r²SCAN", "starting_structure": "a calculated one from the Open Quantum Materials Database"}, "values": {"mean_charges_e": {"Hf": 1.67, "Zr": 1.64, "Ni": -1.63, "Al": 1.62}, "mean_basin_volumes_Å3": {"Hf": 13.5, "Zr": 13.6, "Ni": 18.0, "Al": 7.8}}, "ground_state": {"method": "r²SCAN", "program": "our DFT code", "energy_above_hull_meV_per_atom": 0, "magnetic_order": "none"}, "run_times": {"this_property": ["Our DFT code, r²SCAN single point with Bader charges (8 atoms, 864 k-points): 27 s on 4 vCPUs (AMD EPYC)."]}}